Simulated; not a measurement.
{"series": "Core levels after a step on bare monoclinic HfO₂(-111): first HfL₄ dissociates at its bond to L; and in this step the fragment gives L to the face", "what_changes": "the ligand L", "about": "These values are gathered from the members' own records, and the series may have further members that aren't given here. A pair of members is compared in the methods that have both. The methods disagree on it if two put it in opposite orders, each by more than any stated margin, and it's otherwise too close to tell if one is within that margin. Signs are counted likewise. A percentage is null where the mean size is within the margin. Agreement between methods doesn't show that they're right.", "quantities": [{"quantity": "Hf 4f7/2 binding energy from the clean face's vacuum level, in eV", "methods_and_checks": ["Plane-wave PAW DFT in VASP 6.6.1, as the difference of total energies with and without a core hole, corrected on a surface for the hole's periodic images. Each functional takes the same structure, which r²SCAN+rVV10 in our DFT code relaxed, mostly from a learned potential's proposal. Each element's binding energies are tied to one measured line, so the functionals' agreement on their size shows little, and it's their changes between members that test them. The runs have a frozen core, and on our test molecules r²SCAN's 2p shifts of Al, Si, P and S were on average 6 to 7% larger than all-electron PySCF's, by up to 0.6 eV, and some metals' were off by as large a share or more. A small shift whose initial- and final-state parts nearly cancel can be off by a larger one. A member with unlike atoms of an element gives the sort that its note names. Unless the quantity names an element, that atom can be of another element from one member to the next, as the one that binds comes first. Outside metals each face has its own zero, its vacuum level, so a change of binding energy between faces includes that of their potentials, and spectra wouldn't show it as it stands. Members can differ in their site and coverage, and their own records have the known errors."], "members": [{"member": "Cl", "note": "4f7/2 of Hf in Cl2Hf, bonded to 2 Cl, and to 3 O of the surface; its sort is unchecked against measurements", "r²SCAN": 21.69, "HSE06": 21.67, "PBEsol": 21.35}, {"member": "NMe₂", "note": "4f7/2 of Hf in C4H12HfN2, bonded to 2 N, and to 3 O of the surface; its sort is unchecked against measurements", "r²SCAN": 20.81, "HSE06": 20.8, "PBEsol": 20.54}], "agreement": {"margin": 0.1, "all methods": {"on_each_member's_sign": {"agree": 2, "disagree": 0}, "on_each_pair's_order": {"agree": 1, "disagree": 0}}, "HSE06 against r²SCAN": {"on_each_member's_sign": {"agree": 2, "disagree": 0}, "on_each_pair's_order": {"agree": 1, "disagree": 0}, "mean_difference": -0.015, "mean_absolute_difference_as_percent_of_the_mean_size": 0.1, "mean_absolute_difference_in_changes_between_members_as_percent_of_their_mean_size": 1.1}, "PBEsol against r²SCAN": {"on_each_member's_sign": {"agree": 2, "disagree": 0}, "on_each_pair's_order": {"agree": 1, "disagree": 0}, "mean_difference": -0.305, "mean_absolute_difference_as_percent_of_the_mean_size": 1.4, "mean_absolute_difference_in_changes_between_members_as_percent_of_their_mean_size": 8.0}}}, {"quantity": "shift from the substrate's own line, of a surface atom that the species has changed, in eV", "methods_and_checks": ["Plane-wave PAW DFT in VASP 6.6.1, as the difference of total energies with and without a core hole, corrected on a surface for the hole's periodic images. Each functional takes the same structure, which r²SCAN+rVV10 in our DFT code relaxed, mostly from a learned potential's proposal. Each element's binding energies are tied to one measured line, so the functionals' agreement on their size shows little, and it's their changes between members that test them. The runs have a frozen core, and on our test molecules r²SCAN's 2p shifts of Al, Si, P and S were on average 6 to 7% larger than all-electron PySCF's, by up to 0.6 eV, and some metals' were off by as large a share or more. A small shift whose initial- and final-state parts nearly cancel can be off by a larger one. A member with unlike atoms of an element gives the sort that its note names. Unless the quantity names an element, that atom can be of another element from one member to the next, as the one that binds comes first. Outside metals each face has its own zero, its vacuum level, so a change of binding energy between faces includes that of their potentials, and spectra wouldn't show it as it stands. Members can differ in their site and coverage, and their own records have the known errors."], "members": [{"member": "Cl", "note": "4f7/2 of surface Hf bonded to 5 O, and to Cl of the species; its sort is unchecked against measurements", "r²SCAN": 0.11, "HSE06": 0.13, "PBEsol": 0.11}, {"member": "NMe₂", "note": "1s of surface O bonded to Hf, and to Hf of the species; its sort is unchecked against measurements", "r²SCAN": -0.63, "HSE06": -0.67, "PBEsol": -0.61}], "agreement": {"margin": 0.1, "all methods": {"on_each_member's_sign": {"agree": 2, "disagree": 0}, "on_each_pair's_order": {"agree": 1, "disagree": 0}}, "HSE06 against r²SCAN": {"on_each_member's_sign": {"agree": 2, "disagree": 0}, "on_each_pair's_order": {"agree": 1, "disagree": 0}, "mean_difference": -0.01, "mean_absolute_difference_as_percent_of_the_mean_size": 8.1, "mean_absolute_difference_in_changes_between_members_as_percent_of_their_mean_size": 8.1}, "PBEsol against r²SCAN": {"on_each_member's_sign": {"agree": 2, "disagree": 0}, "on_each_pair's_order": {"agree": 1, "disagree": 0}, "mean_difference": 0.01, "mean_absolute_difference_as_percent_of_the_mean_size": 2.7, "mean_absolute_difference_in_changes_between_members_as_percent_of_their_mean_size": 2.7}}}]}